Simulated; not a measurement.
{"molecule": "Hf(SiH3)Cl3", "what": "The cross section and rate for the ionisation of trichloro(silyl)hafnium by electrons, with its polarisability, in the gas", "formula": "H3Cl3HfSi", "ligands": {"SiH3": "silyl"}, "about": "Each species is calculated as one molecule in vacuum, in its lowest form found. Molecules are chosen to fill series, and some have never been made.", "series": ["The ions of M(SiH3)Cl3, in the gas", "The ions of HfCl3X, in the gas", "The ions of Hf(SiH3)X3, in the gas", "The ions of Hf(SiH3)₄₋ₙClₙ, in the gas"], "method": {"structure": "The lowest form found of the neutral, a singlet, from starts that the learned potential OrbMol-v2 proposed. It was relaxed in ωB97X-D3(BJ), in PySCF.", "cross_section": "The binary-encounter-Bethe (BEB) model of Kim and Rudd (Phys. Rev. A 50, 3954), a formula with no fitted constant, on the binding and kinetic energies of Hartree–Fock orbitals from PySCF 2.15.1. Those are in def2-TZVP. The level with the largest share (98%) of the orbital that ωB97X-D3(BJ)'s ion lacks is moved to ωB97M-V's vertical ionisation energy, as is any that lies above that, and the others keep Hartree–Fock's energies, which are often too deep. The rates depend strongly on those levels, so they're rougher than the peak. It's the total over all the ions that a collision gives, but leaves out excitation followed by autoionisation. Orbitals of like energies are listed together. Atoms beyond Ne have that basis uncontracted, and SBKJC core potentials, after Huo and Kim (Chem. Phys. Lett. 319, 576). Ionisation from those cores is left out.", "on_G₀W₀'s_levels": "The same sum, on ωB97X-D3(BJ)'s orbitals in that basis, with their binding energies from PySCF's G₀W₀ (density-fitted, by analytic continuation), and with no level moved. Each estimates a band of the photoelectron spectrum, without spin–orbit coupling, though beyond about 20 eV a real band often breaks up into satellites. Levels that DFT puts deeper than 40 eV only keep DFT's energies, and are marked so. A level's make-up is Löwdin's, in the free atoms' orbitals.", "dipole_and_polarisability": "ωB97M-V without its VV10 term, in PySCF, with all electrons in x2c-TZVPPall and diffuse functions. The polarisability is the electronic part alone, from the dipole in small static fields."}, "checks_against_measurements": ["On 1 measured peak cross section of a transition metal's compound, BEB on Hartree–Fock's levels is off by 0.30 Å² (2.0%), but that is too few to judge. BEB on G₀W₀'s levels is off by 9.7%.", "The rates, and the cross sections away from the peak, aren't checked.", "On 23 measured first photoelectron bands of transition metals' compounds (mostly closed shells), G₀W₀ is off by a mean of 0.25 eV (2.6%) and at most 0.7 eV, which passes the limit of 5% that was set beforehand. Their deeper levels aren't checked.", "On 16 measured polarisabilities (of hydrides, halides, three metallocenes and OsO4), ωB97M-V is off by a mean of 0.31 Å³ (3.6%), which passes the limit of 6% that was set beforehand, as do its trends. It had no case like this one, so this counts as unchecked."], "vertical_ionisation_energy_eV": {"ωB97M-V": 9.81, "PBE0-D3(BJ)": 9.61, "r²SCAN-D4": 9.51, "B2GP-PLYP-D3(BJ)": 9.66, "CCSD(T)": 9.73}, "Hartree–Fock_orbitals_[binding_eV,kinetic_eV,electrons]": [[10.4, 18.2, 2, "moved to the ionisation energy"], [13.0, 23.5, 2], [13.1, 17.5, 4], [13.5, 19.6, 4], [13.6, 21.9, 2], [13.9, 22.0, 4], [14.6, 25.8, 4], [15.3, 23.5, 2], [19.5, 8.9, 2], [29.8, 15.8, 6], [47.1, 43.1, 6], [83.8, 33.2, 2]], "BEB_cross_section_Å²": {"10 eV": 0.0348, "12 eV": 0.416, "15 eV": 2.0, "20 eV": 6.44, "30 eV": 12.1, "50 eV": 16.2, "70 eV": 16.8, "100 eV": 16.0, "200 eV": 12.3, "500 eV": 7.05, "1000 eV": 4.23}, "its_peak": {"eV": 68, "Å²": 16.8}, "BEB_rate_coefficient_for_Maxwellian_electrons_m³_per_s": {"kT = 2 eV": {"value": 3.2e-16, "with_the_methods'_highest_and_lowest_ionisation_energies": [3.2e-16, 3.6e-16]}, "kT = 3 eV": {"value": 3e-15, "with_the_methods'_highest_and_lowest_ionisation_energies": [3e-15, 3.2e-15]}, "kT = 5 eV": {"value": 2.2e-14, "with_the_methods'_highest_and_lowest_ionisation_energies": [2.2e-14, 2.2e-14]}, "kT = 10 eV": {"value": 1.2e-13, "with_the_methods'_highest_and_lowest_ionisation_energies": [1.2e-13, 1.2e-13]}}, "on_G₀W₀'s_levels": {"G₀W₀_levels_[binding_eV,kinetic_eV,electrons,make-up]": [[9.8, 18.5, 2, "50% Si 3p, 23% Hf 5d"], [12.2, 23.9, 2, "100% Cl 3p"], [12.3, 18.0, 4, "39% H 1s, 35% Cl 3p"], [12.7, 19.7, 4, "64% Cl 3p"], [12.7, 22.2, 2, "93% Cl 3p"], [13.0, 22.3, 4, "83% Cl 3p"], [13.6, 25.8, 4, "81% Cl 3p"], [14.2, 23.5, 2, "83% Cl 3p"], [17.7, 8.9, 2, "51% Si 3s, 41% H 1s"], [25.0, 15.9, 6, "89% Cl 3s"], [42.8, 43.1, 6, "98% Hf 5p", "DFT's"], [75.1, 33.6, 2, "98% Hf 5s", "DFT's"]], "BEB_cross_section_Å²": {"10 eV": 0.0336, "12 eV": 0.411, "15 eV": 2.96, "20 eV": 7.94, "30 eV": 14.1, "50 eV": 18.4, "70 eV": 18.8, "100 eV": 17.8, "200 eV": 13.6, "500 eV": 7.7, "1000 eV": 4.6}, "its_peak": {"eV": 65, "Å²": 18.9}, "BEB_rate_coefficient_for_Maxwellian_electrons_m³_per_s": {"kT = 2 eV": 4.2e-16, "kT = 3 eV": 3.8e-15, "kT = 5 eV": 2.7e-14, "kT = 10 eV": 1.4e-13}, "agreement": "Its first level, at 9.81 eV, is within 1% of ωB97M-V's vertical ionisation energy. Its peak is 12% above that on Hartree–Fock's levels, and its rate at kT = 3 eV is 28% above theirs."}, "in_ωB97M-V": {"dipole_moment_D": 0.59, "mean_polarisability_Å³": 17.1}, "atoms_in_ωB97X-D3(BJ)_Å": "Hf 0.000 0.000 0.000; Si -1.837 -1.010 1.682; H -2.890 -1.754 0.937; H -1.216 -1.950 2.655; H -2.505 0.073 2.456; Cl 1.486 1.103 1.392; Cl -1.232 1.388 -1.385; Cl 0.881 -1.866 -1.049", "run_times": ["ωB97X-D3(BJ) relaxations of a neutral species, with its vibrations, and its single points in four functionals and with spin–orbit coupling, and its ions at that structure, its Hartree–Fock orbitals and its dipole in small fields, in PySCF (8 atoms): 484 s on 8 vCPUs (AMD EPYC).", "ωB97X-D3(BJ) single points of a neutral and its cation, with the neutral's Hartree–Fock orbitals and G0W0 levels, in PySCF (8 atoms): 79 s on 4 vCPUs (Intel Xeon)."]}